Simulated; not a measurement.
{"formula": "Au4AtCl3", "space_group": "Cmm2", "property": "refractive index and optical absorption", "method": {"name": "r²SCAN with spin–orbit coupling, by independent particles, with the shift that would give HSE06's gap without the coupling, and without excitons, local fields or phonons", "program": "dft", "known_error": "In our tests it missed 15 measured gaps of compounds of Tl, Pb or Bi by 0.4 eV on average, mostly too low, and eight refractive indices were 4% too high."}, "notes": ["Each transition is smeared by 0.1 eV, which limits how well an onset is placed.", "Local fields would lower the index and the absorption most for light polarised perpendicular to its layers. In our tests on four layered semiconductors, that index less the one within the layers was 0.2 to 0.6 too high, so a large birefringence may be half the real one, and a small one many times too small or of the wrong sign.", "The remaining notes are on the crystal's structure and ground state.", "Nearly all the compounds of At from which the hull is built are copies of like elements' compounds, so a missing competing phase is likelier than usual.", "Spin–orbit coupling, left out unless a result names it, is strong in At. In our r²SCAN tests it raised four astatides' formation energies by 0.2 eV per At atom, lowered KAtF₄'s by as much, and narrowed the astatides' gaps by up to 0.9 eV.", "In our tests on compounds of Rh, Ir, Pd, Pt or Au with oxygen or a halogen, the gap in r²SCAN+rVV10 was typically 30 to 50% narrower than HSE06's, which may itself be too wide.", "With spin–orbit coupling a gap in r²SCAN+rVV10 is usually too narrow, so it needn't be nearer the real one than the gap without."], "caution": "Some of these results are doubtful; see the notes after them.", "structure": {"cell": {"a": 5.925, "b": 6.04, "c": 11.853}, "sites": [["Au", "4d", 0.2505, 0, 0], ["Au", "4e", 0, 0.2514, 0.4595], ["At", "2a", 0, 0, 0.8114], ["Cl", "2a", 0, 0, 0.3107], ["Cl", "2b", 0, 0.5, 0.1578], ["Cl", "2b", 0, 0.5, 0.611]], "relaxed_in": "r²SCAN+rVV10", "starting_structure": "a guess, made by putting other elements into another crystal's structure, with its cell estimated from like compounds, by learned potentials and a fit to DFT's volumes"}, "values": {"refractive_index_at_long_wavelengths": 2.5, "electronic_permittivity": 6.27, "refractive_index_at_589_nm": 2.75, "refractive_index_at_589_nm_by_polarisation": {"along a": 2.81, "along b": 2.81, "along c": 2.61}, "birefringence_at_long_wavelengths": 0.131, "birefringence_at_589_nm": 0.205, "abbe_number": null, "onset_of_direct_absorption_at_1_per_μm_eV": 2.39, "onset_above_band_gap_eV": 0.63, "onset_of_direct_absorption_at_10_per_μm_eV": 2.97, "direct_absorption_at_589_nm_per_μm": 0.63, "efficiency_of_an_ideal_solar_cell_0.5_μm_thick_by_direct_absorption_percent": 16.4}, "ground_state": {"method": "r²SCAN+rVV10", "program": "dft", "energy_above_hull_meV_per_atom": 50, "magnetic_order": "none"}, "notes_on_the_results": {"notes": ["Every transition is moved up by 0.64 eV, which without the coupling would make the least direct gap 2.09 eV, as in HSE06. The coupling narrows r²SCAN's least direct gap by 0.33 eV, to 1.11 eV, which the shift makes 1.75 eV. It narrows r²SCAN's band gap by 0.34 eV, and the same change turns the 2.09 eV in HSE06 into 1.75 eV.", "Direct absorption that is under 1 per μm, but can still matter in a thick piece, begins at the least direct gap of 1.75 eV. The absorption at 589 nm is rough: near that height above the edge, a sum on this k-mesh without the coupling is up to 20% off the converged absorption. The absorption that is given below without the coupling is the converged one.", "Some polarisation reaches 1 per μm at 2.16 eV, and at 2.53 eV all of them do, a spread of 0.36 eV. By axis, it is first reached at 2.16 eV along a, 2.43 eV along b and 2.53 eV along c.", "Up to 9 eV, the mean ε₂, smoothed by 0.1 eV, has peaks of 7.1 at 4.0 eV and 7.7 at 4.7 eV.", "Light of 589 nm lies above the direct gap, so the index there is the real part of a complex one, which we haven't tested and which can change fast with the wavelength. The mean index rises by 0.2526 from 656 to 486 nm, for an Abbe number of 6.9, which doesn't count, since the crystal absorbs at or near those wavelengths.", "Sunlight (AM1.5G) offers 20.9 mA/cm² above the band gap of 1.75 eV, of which a film 500 nm thick on a mirror, with no reflection at its front, absorbs 12.3. With only the radiative loss of a perfect absorber with that gap, a film's efficiency would be 16.4%.", "Without the coupling, by the same functional and shift, absorption would reach 1 per μm at 2.79 eV, which is 0.70 eV above its band gap of 2.09 eV; the spread between polarisations would be 0.32 eV; at 589 nm the absorption would be 0.02 per μm and the index 2.62; a film's efficiency would be 8.9%."]}, "run_times": {"this_property": ["r²SCAN single point, 2 runs (8 atoms): 21 s (50 k-points) and 51 s (216 k-points) on 4 vCPUs (Intel Xeon).", "r²SCAN single point with band energies, 2 runs (8 atoms, 50 k-points): 23 s (bands at 4 k-points) and 57 s (bands at 62 k-points) on 4 vCPUs (Intel Xeon).", "HSE06 single point with band energies (8 atoms, 147 k-points, bands at 7 k-points): 57 s on 16 vCPUs (Intel Xeon).", "r²SCAN+SOC single point with band energies (8 atoms, 50 k-points, with a search for the band edges over many further k-points): 1.9 min on 16 vCPUs (Intel Xeon).", "r²SCAN+SOC single point with independent-particle optics (8 atoms, 72 k-points, 4,608-point k-mesh for the optics, 78 empty bands): 15 min on 32 vCPUs (Intel Xeon).", "r²SCAN single point with independent-particle optics (8 atoms, 72 k-points, 4,608-point k-mesh for the optics, 39 empty bands): 4.8 min on 16 vCPUs (Intel Xeon).", "r²SCAN single point with independent-particle optics (8 atoms, 100 k-points, 39 empty bands, k·p interpolation between the k-points): 8.1 min on 4 vCPUs (Intel Xeon).", "Together these used 11 vCPU-hours."]}}